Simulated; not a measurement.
{"formula": "Li6Ir2Ga", "space_group": "R-3m", "property": "relaxed structure and formation energy", "method": {"name": "r²SCAN", "program": "dft", "known_error": "On alloys and other crystals with few anions or none in our tests, it missed measured formation enthalpies by 0.05 eV per atom and volumes by 1.5% on average. Its competing phases and elements may have used any of our builds. Put on one zero, their energies agreed within 0.13 meV per atom in nine of ten, but about one magnetic run in fifty ended in another state."}, "notes": ["A learned potential took the relaxation's first steps, and DFT finished it. No distortion of lower symmetry was looked for, except any that an order of spins or orbitals brings, so the crystal may be unstable against one.", "The values with spin–orbit coupling rest on a further run, with no atom moved. All the others leave it out.", "The hull is built from a list of measured and predicted phases of these elements, in the same method. Most of those were relaxed by a learned potential and then loosely by DFT, which in a few left the potential's cell as it was.", "In our tests the cohesive energies of 22 transition metals missed by 0.4 eV per atom on average, and a compound carries its elements' errors in proportion.", "The states at the Fermi level are averaged over about 0.1 eV.", "The formation energy is relative to bcc Li, fcc Ir and α-Ga.", "Our list of phases has no other structure of this formula, so none was compared."], "values": {"formation_energy_eV_per_atom": -0.249, "energy_above_hull_meV_per_atom": 41, "cohesive_energy_eV_per_atom": 3.2, "band_gap_eV": 0.0, "states_at_fermi_level_per_eV_per_atom": 0.33, "unenhanced_sommerfeld_coefficient_mJ_per_K2_per_mol_of_atoms": 0.78, "density_g_per_cm3": 6.8, "volume_Å3_per_atom": 13.46, "magnetic_order": "none", "formation_energy_with_spin_orbit_eV_per_atom": -0.241, "band_gap_with_spin_orbit_eV": 0.0, "states_at_fermi_level_with_spin_orbit_per_eV_per_atom": 0.34, "dimensions_of_bonding": 3, "is_polar": false, "nearest_neighbours_Å": {"Ir–Ga": 2.45, "Li–Li": 2.47}, "neighbours": {"Li": "5 Li (2 at 2.47, 2 at 2.48 and 1 at 2.59 Å), 4 Ir (2 at 2.77 and 2 at 2.80 Å) and 2 Ga at 2.81 Å", "Ir": "1 Ga at 2.45 Å, 1 Ir at 2.53 Å and 12 Li (6 at 2.77 and 6 at 2.80 Å)", "Ga": "2 Ir at 2.45 Å (180° apart) and 12 Li at 2.81 Å"}, "lowest_mixture_of_other_formulas": [{"formula": "Li9Ir3Ga4", "space_group": "P-42m", "share_of_atoms": 0.444, "formation_energy_eV_per_atom": -0.407, "structure_is_from": "our own calculations"}, {"formula": "Li3Ir2", "space_group": "P4_132", "share_of_atoms": 0.347, "formation_energy_eV_per_atom": -0.314, "structure_is_from": "our own calculations"}, {"formula": "Li", "share_of_atoms": 0.208}], "energy_above_that_mixture_meV_per_atom": 41}, "structure": {"cell": {"a": 7.518, "c": 7.425}, "sites": [["Li", "18f", 0.3279, 0, 0], ["Ir", "6c", 0, 0, 0.1703], ["Ga", "3b", 0, 0, 0.5]], "relaxed_in": "r²SCAN", "before_relaxation": {"source": "a calculated one from the Alexandria database", "space_group": "R-3m", "cell": {"a": 7.576, "c": 7.491}, "sites": [["Li", "18f", 0.3281, 0, 0], ["Ir", "6c", 0, 0, 0.1705], ["Ga", "3b", 0, 0, 0.5]]}}, "notes_on_the_results": {"notes": ["The relaxed crystal is itself among the listed phases, one from Alexandria.", "No lower state came from starting with parallel or opposed spins. The first, coarse run had moments, which died in the relaxation."]}, "run_times": {"relaxation_and_ground_state": ["The learned potential PET-MAD, first guess at the structure, which DFT may not use (9 atoms): 10 s on 4 vCPUs (AMD EPYC).", "r²SCAN single point, 8 runs (9 atoms): from 6 s (432 k-points, light settings) to 19 s (10×10×10 k-mesh) on 4 vCPUs (Intel Xeon), summing to 86 s.", "r²SCAN single point, 4 runs (18 atoms, spin-polarised, light settings): from 6 s (175 k-points) to 11 s (216 k-points) on 16 vCPUs, summing to 33 s.", "r²SCAN relaxation, 3 runs (9 atoms): from 10 s (10×10×10 k-mesh, 6 steps) to 26 s (320 k-points, spin-polarised, 5 steps) on 16 vCPUs (Intel Xeon), summing to 61 s.", "r²SCAN single point with band energies (9 atoms, 432 k-points, bands at 226 k-points): 4 s on 16 vCPUs (AMD EPYC).", "r²SCAN single point with density of states (9 atoms, 160 k-points, 1,280-point k-mesh for the density of states): 16 s on 4 vCPUs (Intel Xeon).", "r²SCAN+SOC single point with density of states (9 atoms, 160 k-points, 1,280-point k-mesh for the density of states): 41 s on 16 vCPUs (Intel Xeon).", "Together these used 45 vCPU-minutes."]}}